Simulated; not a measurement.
{"formula": "RhIrGaAl", "space_group": "F-43m", "property": "optical response and colour of a metal", "method": {"name": "r²SCAN", "program": "dft", "known_error": "In our tests on 21 metals, its reflectance near 633 nm missed the measured one by 4 percentage points in the median, but by 19 to 28 in copper, TiN and AuAl₂, and in an earlier test by 38 in VN."}, "notes": ["The spectrum is that of independent particles, without local fields or spin–orbit coupling. The free electrons' damping isn't calculated, but taken as 0.1 eV. The transitions between bands are smeared by 0.1 eV, and their lifetimes, which would smooth peaks and dips, are left out.", "A reflectance is a flat surface's at normal incidence, and the colour is that of its mirror reflection in daylight. They and ε are means over polarisations. The film is free-standing and has that mean ε, and the sunlight is AM1.5G. The sphere is far smaller than the wavelength, and a value for a range is a mean over photon energy.", "The lowest plasmon is taken as the first energy at which ε₁ rises through zero with an ε₂ under 2, or under 5 if that zero is sharp. The strongest peak of energy loss can lie far higher. Over 8 eV ε₁ often grazes zero, so the plasmon can be many eV wide, and another zero could have counted. Its energy hasn't been tested against measurement."], "values": {"unscreened_plasma_energy_of_free_electrons_eV": 4.81, "lowest_plasmon_eV": 19.99, "interband_onset_eV": null, "reflectance_percent": {"450 nm": 43, "550 nm": 45, "633 nm": 45, "650 nm": 45}, "permittivity_at_633_nm": {"ε1": 3.3, "ε2": 14}, "interband_ε2": {"0.5 eV": 22, "0.75 eV": 25, "1 eV": 24, "1.25 eV": 22, "1.5 eV": 19, "2 eV": 14, "3 eV": 13, "5 eV": 5.5}, "colour_CIELAB": {"L*": 73, "a*": 0, "b*": 2, "C*": 2}, "sunlight_absorbed_by_an_opaque_piece_percent": 48, "daylight_through_a_10_nm_film_percent": 31, "absorption_of_a_small_sphere_in_water_um2_per_um3": {"400 to 700 nm": 15, "700 to 1350 nm": 7.0}, "mean_interband_ε2_from_800_to_2500_nm": 22}, "structure": {"cell": {"a": 5.999}, "sites": [["Rh", "4a", 0, 0, 0], ["Ir", "4b", 0.5, 0.5, 0.5], ["Ga", "4c", 0.25, 0.25, 0.25], ["Al", "4d", 0.75, 0.75, 0.75]], "relaxed_in": "r²SCAN", "starting_structure": "a calculated one from the Alexandria database"}, "ground_state": {"method": "r²SCAN", "program": "dft", "energy_above_hull_meV_per_atom": 41, "magnetic_order": "none"}, "notes_on_the_results": {"notes": ["The mean ε₁ first rises through zero at 1.71 eV, but with an ε₂ of 16 that is too damped to count as a plasmon. The lowest zero that is sharp, or has little loss, is the plasmon at 19.99 eV.", "Up to 8 eV, the mean ε₂ of the transitions between bands has a local peak of 25 at 0.9 eV. It is already over 1 at 0.3 eV, the lowest energy that is looked at, so no onset is given. A clear window, in which it stays under 1 just above the plasmon, is looked for only where the plasmon lies under 5 eV.", "Between 0.5 and 5 eV, a small sphere of it in water absorbs with its most prominent peak at 4.76 eV, where its cross-section for each volume is 61 μm² per μm³ and ε is 0.14 + 6.3i. The sphere's plasmon needs ε₁ near −3.5 and a small ε₂."]}, "run_times": {"this_property": ["r²SCAN single point with independent-particle optics (4 atoms, 10×10×10 k-mesh, 54 bands, k·p interpolation between the k-points): 27 s on 4 vCPUs (AMD EPYC)."]}}